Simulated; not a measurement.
{"material": "amorphous Si₃₉La₃₁Zr₃₀ oxide", "nominal_atomic_percent": {"La": 10.9, "O": 64.85, "Si": 13.71, "Zr": 10.54}, "how_its_cells_were_made": "The learned potential PET-MAD-S 1.6 cooled 6 melts of about 100 atoms (starting temperature 3800 to 4400 K) at 84 to 97 K/ps, with its pressure corrected to DFT's, to 45% of their starting temperature, and then to 300 K in a few ps. VASP, in r²SCAN+rVV10 without spin, then relaxed each glass's atoms and volume at 0 K. Springs kept the hot anions from pairing. So fast a quench leaves more disorder than a real glass has, and the composition may really crystallise or unmix.", "cell": "Number 1 of 6. One cell's values scatter about the glass's.", "atoms_in_the_cell": {"La": 10, "O": 65, "Si": 14, "Zr": 11}, "structure": {"method": "A learned potential's quench, last relaxed in r²SCAN+rVV10 by our DFT code.", "cubic_cell_side_angstrom": 11.147, "positions_angstrom": {"La": [[7.53, 0.76, 9.92], [2.36, 10.06, 6.24], [9.54, 4.28, 0.51], [6.11, 9.51, 1.08], [3.18, 4.11, 10.93], [4.2, 7.05, 4.05], [4.63, 7.56, 7.83], [0.43, 4.76, 8.34], [9.18, 3.39, 4.49], [3.05, 0.11, 2.39]], "O": [[8.85, 7.65, 9.76], [11.06, 9.85, 9.56], [7.9, 5.09, 2.07], [0.41, 8.16, 4.62], [4.3, 10.0, 7.65], [5.44, 3.98, 1.06], [8.03, 7.74, 1.12], [3.12, 0.67, 9.09], [9.34, 7.91, 7.03], [10.36, 8.87, 0.61], [7.93, 7.84, 4.93], [1.11, 9.99, 1.88], [8.9, 2.39, 6.82], [5.56, 1.24, 8.33], [3.91, 8.84, 1.8], [6.1, 7.35, 10.41], [1.98, 3.15, 8.92], [10.01, 0.82, 0.56], [7.0, 2.11, 3.8], [4.18, 2.16, 3.1], [6.32, 9.75, 3.51], [6.25, 11.02, 5.61], [0.08, 2.26, 5.8], [2.34, 3.17, 4.73], [4.74, 3.57, 9.36], [0.51, 6.51, 6.77], [7.69, 5.41, 10.49], [10.62, 3.83, 2.67], [5.42, 10.49, 10.0], [0.52, 1.03, 8.43], [2.78, 4.23, 2.36], [6.2, 6.92, 2.71], [0.85, 4.74, 0.39], [1.73, 0.56, 4.49], [9.68, 3.32, 9.3], [5.41, 8.35, 5.68], [8.02, 2.32, 1.03], [9.25, 5.74, 4.61], [1.94, 8.41, 8.32], [6.98, 6.66, 8.06], [7.16, 3.22, 8.52], [2.85, 6.04, 9.22], [10.39, 6.5, 2.15], [2.43, 1.52, 6.77], [7.82, 11.11, 2.0], [2.43, 8.14, 10.85], [1.92, 0.9, 0.46], [8.84, 0.09, 8.35], [3.91, 10.0, 4.46], [4.65, 5.87, 6.3], [5.15, 3.25, 6.69], [0.37, 6.85, 9.55], [2.67, 7.72, 5.76], [9.48, 8.84, 3.27], [8.05, 9.87, 10.8], [9.45, 1.34, 3.23], [5.3, 0.7, 1.25], [4.65, 4.43, 4.27], [1.58, 5.8, 4.34], [4.09, 6.34, 0.89], [11.1, 9.87, 6.73], [1.91, 7.19, 2.11], [6.95, 4.81, 5.55], [9.11, 10.89, 5.41], [9.19, 4.89, 7.38]], "Si": [[5.37, 4.54, 5.76], [7.42, 6.76, 9.62], [5.46, 9.79, 4.93], [1.27, 6.95, 5.42], [8.69, 3.46, 8.02], [1.59, 1.89, 5.37], [3.12, 7.62, 1.09], [8.9, 8.57, 0.01], [5.57, 2.88, 8.22], [3.46, 3.49, 3.62], [1.94, 7.32, 9.53], [2.01, 1.63, 8.37], [4.57, 11.12, 8.79], [8.94, 1.11, 1.73]], "Zr": [[0.9, 5.13, 2.41], [10.14, 0.68, 7.1], [8.15, 6.35, 6.29], [0.46, 10.83, 0.12], [0.09, 8.35, 2.41], [8.38, 6.88, 3.08], [6.02, 2.31, 2.02], [6.26, 5.84, 0.97], [9.7, 8.98, 5.31], [10.86, 8.44, 8.31], [7.6, 0.21, 4.1]]}}, "density": {"method": "The volume that VASP's r²SCAN+rVV10 gave after the learned potential's quench.", "known_error": "It was 4% from the measured density (root mean square) in 45 oxide glasses and dense films.", "g_per_cm3": 4.59}, "thermal_conductivity": {"method": "Calculated by the harmonic theory of Allen and Feldman, in r²SCAN+rVV10 without spin, by our plane-wave PAW DFT code. That relaxed the cell's atoms again at its volume, to 0.003 eV/Å, and found its force constants by perturbation theory, at 500 eV and Γ. They were interpolated to 4×4×4 wavevectors, with the long-ranged forces of the Born charges. A mode's diffusivity sums its couplings to the others by the heat flux, and we gave that sum's delta function a Gaussian's standard deviation of 1.2 meV, which is four spacings of the lower half of the modes. The modes have Bose–Einstein statistics, and the structure is frozen at every temperature. Anharmonicity, the long free paths of sound waves, any electrons' heat and a film's interfaces are left out.", "known_error": "It usually reads low, and it failed its check on films. For about 55 bulk oxide glasses at room temperature, it gave a median 0.8 of the measured value, and 0.65 to 1.1 for eight in ten. About a quarter of those were measured as diffusivities, which we multiplied by our own heat capacities. For 19 oxide and nitride films the median was 0.8 too, but that range was 0.5 to 1.6, and it predicted the changes between one laboratory's films no better than assuming none. In–Zn and In–Ga–Zn oxides read 0.45 to 0.75, and no oxide of Hf or Zr could be checked. Other temperatures are nearly unchecked, and the cold values can be much lower still, as Si₃N₄'s was at 100 K.", "cautions": ["Some of these results are doubtful; see the notes after them."], "at_300_k_w_per_m_k": 0.692, "along_x_y_and_z_at_300_k_w_per_m_k": [0.727, 0.631, 0.719], "by_temperature_w_per_m_k": {"100 K": 0.38, "150 K": 0.504, "200 K": 0.59, "250 K": 0.649, "300 K": 0.692, "400 K": 0.748, "500 K": 0.78, "600 K": 0.801}, "notes_on_the_results": {"cautions": ["In this cell, some interpolated modes away from Γ are imaginary, and are left out."]}}, "dielectric_response": {"method": "Perturbation theory in r²SCAN+rVV10 by our DFT code, on a shifted 2×2×2 mesh, with the ions' part from the harmonic modes at Γ. One soft mode can dominate that part in a cell.", "known_error": "These weren't themselves checked against measurements. In 356 oxide cells both constants were a median 2% above those of a method in VASP, whose static constant erred by about 25% against measured oxides. That one was 1.6 to 1.8 times too high for five of nine films with much La or Zr, and only 0.4 to 0.6 of the four highest measured constants, those of Nb₂O₅, SrTa₂O₆, LaLuO₃ and a bismuth borate.", "electronic_dielectric_constant": 3.5, "static_dielectric_constant": 15.7, "mean_born_charges_e": {"La": 4.15, "O": -2.15, "Si": 3.33, "Zr": 4.68}}, "run_times": ["r²SCAN+rVV10 relaxation, perturbation theory with a field and Allen–Feldman sums in our DFT code (100 atoms): 545 s on 16 vCPUs (AMD EPYC)."]}